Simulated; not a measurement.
{"formula": "Ag2B2SeS3", "space_group": "C2", "property": "point defect", "of": {"defect": "F on S's site", "site": ["S", "4c", 0.2593, 0.2235, 0.3529]}, "method": {"name": "HSE06 supercell at one k-point, with the atoms held where r²SCAN left them after a search in PBEsol, and corrected for its size", "program": "VASP 6.6.1, with our DFT code for the band gap and the permittivities, and pydefect 0.10.1 for the correction"}, "notes": ["Charges from +1 to −1 were calculated, in a supercell of 48 atoms whose images lie 9.8 Å apart. There, at one mean-value k-point, away from Γ, VASP relaxed twelve defect structures with PBEsol, and then, with r²SCAN, the best at each charge that the defect held. A relaxation stops, often at its first step in the second functional, once it is predicted to gain under 4 meV more in the first or 8 meV in the second, and that gain is counted. One that runs out of steps may have up to 50 meV left. The size correction (after Kumagai and Oba) uses a static permittivity of 9.3 to 10.5 by axis. Of two sites it is on the one that is lowest at a charge of +1, by 0.38 eV in PBEsol. Its other charges were started only there, and on another site its levels may differ.", "Only the nearest neighbours are listed, so longer bonds may be left out.", "The remaining notes are on the crystal's structure and ground state.", "r²SCAN puts Cu's and Ag's filled d levels too high, so such a compound's gap is typically 0.6 to 1.1 eV too narrow, and can close."], "caution": "Some of these results are doubtful; see the notes after them.", "structure": {"cell": {"a": 10.075, "b": 5.472, "c": 5.699, "beta": 121.21}, "sites": [["Ag", "4c", 0.1391, 0, 0.8991], ["B", "4c", 0.1289, 0.463, 0.3893], ["Se", "2a", 0, 0.6348, 0], ["S", "2b", 0, 0.296, 0.5], ["S", "4c", 0.2593, 0.2235, 0.3529]], "relaxed_in": "r²SCAN", "starting_structure": "a guess, made by putting other elements into a known structure and scaling its cell"}, "values": {"host_band_gap_eV": 2.75, "stable_charges": [1, 0, -1], "transition_levels": [{"charges": "+1/0", "above_valence_band_eV": 1.55, "below_conduction_band_eV": 1.2}, {"charges": "0/-1", "above_valence_band_eV": 2.54, "below_conduction_band_eV": 0.2}]}, "ground_state": {"method": "r²SCAN", "program": "our DFT code", "energy_above_hull_meV_per_atom": 83, "magnetic_order": "none"}, "notes_on_the_results": {"notes": ["VASP then ran HSE06 on three of the defect's structures and on the perfect cell, with the atoms held. Those are the states that were stable in r²SCAN or might become so, and the hybrid hasn't tested any other charge. The valence-band top is the perfect cell's highest level, moved by r²SCAN's step from its k-point to the true top, and the gap of 2.7 eV is HSE06's by our DFT code.", "As the Fermi level rises through the gap, the defect's charge goes from +1 to 0, then −1. (+1/0) lies 1.55 eV above the valence-band top and 1.20 eV below the conduction-band bottom. (0/−1) lies 2.54 eV above the valence-band top and 0.20 eV below the conduction-band bottom.", "Counting from the valence-band top, the study from r²SCAN's energies, in the same gap, has (+1/0) at 1.49 eV; (0/−1) at 2.35 eV.", "At a charge of +1, it has 1 B at 1.38 Å and 1 Ag at 2.61 Å, where S had 2 B at 1.94 Å and 2 Ag at 2.53 to 2.63 Å (of which 1 Ag is now 3.20 Å away and 1 B is now 3.15 Å away), and lies 0.8 Å off the site, and one B atom has moved 0.8 Å away from the defect's site. At a charge of 0, with one unpaired electron and 59% of the atoms' spin on one B and one Ag, it has 1 B at 1.38 Å and 1 Ag at 2.61 Å, where S had 2 B at 1.94 Å and 2 Ag at 2.53 to 2.63 Å (of which 1 Ag is now 3.35 Å away and 1 B is now 3.42 Å away), and lies 0.9 Å off the site, and one B atom has moved 1.0 Å away from the defect's site. At a charge of −1, it has 1 B at 1.37 Å and 2 Ag at 2.45 to 2.55 Å, where S had 2 B at 1.94 Å and 2 Ag at 2.53 to 2.63 Å (of which 1 B is now 3.01 Å away), and lies 0.9 Å off the site, and one Ag atom has moved 1.1 Å towards the defect's site.", "HSE06 often makes so wide a gap too narrow, by a few tenths of an eV or, in the widest, by over 2 eV, so levels may lie further from one edge or both than is given, and one just inside the true gap may be missed."], "on_the_method": {"known_error": "Twenty donors' levels were 0.13 eV from measured ones on average, but the eight deeper than 0.1 eV were 0.3 off and the worst 1.2."}}, "run_times": {"this_property": ["Our DFT code, r²SCAN single point (8 atoms, 72 k-points): 8 s on 4 vCPUs (Intel Xeon).", "Our DFT code, HSE06 single point with band energies (8 atoms, 75 k-points, bands at 6 k-points): 50 s on 16 vCPUs (Intel Xeon).", "Our DFT code, r²SCAN single point with band energies (8 atoms, 135 k-points, bands at 4 k-points): 12 s on 4 vCPUs (Intel Xeon).", "Our DFT code, r²SCAN DFPT Γ-point phonons, permittivity and Born charges with their ground state (8 atoms, 120 k-points, further k-points of its own for the field's response): 37 s on 16 vCPUs (AMD EPYC).", "pydefect, finite-size charge corrections, 13 runs: 2 s each on 4 vCPUs, summing to 26 s.", "Its runs, timed or not, include those on the perfect crystal, and the semilocal search for the defect's structures."]}}